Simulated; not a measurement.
{"formula": "As2O5", "space_group": "P4_12_12", "property": "relaxed structure and ground state", "method": {"name": "PBE", "program": "VASP 6.6.1", "in_general": "The crystal is relaxed with density functional theory in VASP, a plane-wave PAW code, using PBE, a GGA functional, with spin. DFT starts from a learned potential's guess (PET-MAD or PET-OMat) where that lies near the starting structure, and from the starting structure too where the guess goes far. A few collinear magnetic orders are tried wherever a moment survives, and the relaxation keeps the starting symmetry unless such an order lowers it. All this is at 0 K, for perfectly ordered crystals, without zero-point energy, spin–orbit coupling, a Hubbard U or long-range dispersion forces. VASP gives the energies, forces and stresses, and our own optimiser moves the atoms and the cell, with the stress corrected for the finite cutoff."}, "values": {"volume_Å3_per_atom": 12.8, "density_g_per_cm3": 4.26, "formation_energy_eV_per_atom": -1.055, "band_gap_eV": 1.49, "least_direct_gap_eV": 1.49, "magnetic_order": "none"}, "structure": {"cell": {"a": 8.735, "c": 4.698}, "sites": [["As", "4a", 0.0971, 0.0971, 0], ["As", "4a", 0.7161, 0.7161, 0], ["O", "4a", 0.4433, 0.4433, 0], ["O", "8b", 0.0248, 0.7543, 0.6737], ["O", "8b", 0.1552, 0.2651, 0.769]], "relaxed_in": "PBE", "starting_structure": "a measured one from the Crystallography Open Database", "before_relaxation": {"space_group": "P2_12_12_1", "cell": {"a": 4.626, "b": 8.45, "c": 8.646}, "sites": [["As", "4a", 0.116, 0.0326, 0.2836], ["As", "4a", 0.1216, 0.6525, 0.9015], ["O", "4a", 0.05, 0.0061, 0.4743], ["O", "4a", 0.0951, 0.3166, 0.5403], ["O", "4a", 0.1329, 0.1061, 0.7547], ["O", "4a", 0.1683, 0.5155, 0.3324], ["O", "4a", 0.2112, 0.2257, 0.251]]}}, "measured": ["Measured at an unlisted temperature, in space group P2_12_12_1: a = 4.626 Å, b = 8.450 Å and c = 8.646 Å (Jansen, Angewandte Chemie, 1977; COD 9012846). The relaxed volume is 6.1% larger. The relaxed crystal is more symmetric than the measured one: its cell's shape differs by strains of up to 1.4%, and its atoms are displaced by up to 0.21 Å."], "notes_on_the_results": {"notes": ["Relaxed As₂O₅: space group P4_12_12, 28 atoms in the primitive cell, 12.80 Å³ per atom, 4.26 g/cm³", "The crystal began in space group P2_12_12_1 with 28 atoms in the primitive cell, and ended within 0.03 Å of this higher symmetry.", "Neighbours: As1 has 6 O (2 at 1.82, 2 at 1.87 and 2 at 1.89 Å) [AsO₆ octahedron, angles 82 to 97°]. As2 has 4 O (2 at 1.70 and 2 at 1.73 Å) [AsO₄ tetrahedron, angles 99 to 118°]. O1 has 2 As at 1.82 Å (135° apart). O2 has 2 As at 1.73 and 1.87 Å (123° apart). O3 has 2 As at 1.70 and 1.89 Å (133° apart).", "Formation energy: −1.055 eV per atom, from grey As (space group R-3m) and O₂ molecules.", "Magnetism: no moments survive from a start with parallel spins.", "Band gap (PBE): 1.49 eV, direct, at Γ."]}, "run_times": {"this_calculation": ["VASP, PBE single point (28 atoms, 16 k-points, spin-polarised, light settings): 74 s on 32 vCPUs (Intel Xeon).", "The learned potential PET-OMat, finite-difference Hessian to precondition DFT's relaxation, 3 runs (28 atoms): 12 to 16 s each on 4 vCPUs (AMD EPYC), summing to 42 s.", "VASP, PBE relaxation, 3 runs (28 atoms): from 1.9 min (60 k-points, 1 step) to 4.5 min (16 k-points, 7 steps) on 32 vCPUs, summing to 10 min.", "VASP, PBE single point with band energies (28 atoms, 24 k-points, bands at 56 k-points): 3.9 min on 32 vCPUs (AMD EPYC).", "Together these used 8.3 vCPU-hours."]}}